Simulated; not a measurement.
{"material": "amorphous Sn₈₀Si₁₂W₈ oxide", "nominal_atomic_percent": {"O": 67.53, "Si": 3.9, "Sn": 25.97, "W": 2.6}, "how_its_cells_were_made": "The learned potential PET-MAD-S 1.6 cooled 6 melts of about 100 atoms (starting temperature 3300 to 3800 K) at 72 to 83 K/ps, with its pressure corrected to DFT's, to 45% of their starting temperature, and then to 300 K in a few ps. VASP, in r²SCAN+rVV10 without spin, then relaxed each glass's atoms and volume at 0 K. Springs kept the hot anions from pairing. So fast a quench leaves more disorder than a real glass has, and the composition may really crystallise or unmix.", "cell": "Number 2 of 6. One cell's values scatter about the glass's.", "atoms_in_the_cell": {"O": 66, "Si": 4, "Sn": 26, "W": 2}, "structure": {"method": "A learned potential's quench, last relaxed in r²SCAN+rVV10 by our DFT code.", "cubic_cell_side_angstrom": 10.685, "positions_angstrom": {"O": [[6.92, 7.89, 5.66], [6.03, 3.67, 7.34], [10.45, 4.04, 9.21], [9.63, 6.03, 2.03], [8.59, 8.49, 3.32], [8.37, 1.64, 7.3], [3.09, 3.56, 2.32], [6.68, 10.21, 7.81], [9.61, 7.77, 6.62], [4.04, 9.91, 1.9], [10.67, 7.59, 9.28], [6.79, 7.75, 1.78], [4.42, 4.38, 4.28], [6.35, 10.43, 2.82], [1.18, 5.92, 0.67], [7.3, 1.45, 0.95], [7.07, 1.74, 5.17], [7.73, 2.96, 9.44], [4.53, 7.9, 7.47], [1.96, 7.84, 6.89], [3.88, 9.88, 9.2], [8.42, 5.99, 10.21], [5.97, 3.62, 0.51], [4.52, 5.87, 1.56], [6.35, 9.86, 0.15], [0.42, 4.77, 3.62], [3.46, 4.21, 10.41], [3.66, 5.82, 6.31], [2.52, 0.7, 7.06], [3.15, 8.62, 4.71], [3.08, 0.79, 4.15], [3.76, 1.37, 0.29], [4.69, 7.65, 10.44], [8.69, 3.66, 1.08], [9.82, 1.06, 10.4], [2.71, 6.24, 8.8], [8.98, 10.39, 5.45], [0.63, 8.88, 2.4], [7.26, 7.82, 8.62], [0.78, 5.24, 6.75], [0.44, 3.38, 1.12], [5.27, 2.14, 2.68], [5.2, 1.77, 8.88], [9.37, 0.02, 2.48], [5.25, 7.37, 3.76], [9.14, 8.96, 0.32], [1.07, 9.95, 5.35], [3.37, 3.57, 7.89], [8.12, 5.47, 7.63], [2.29, 3.09, 5.49], [4.68, 1.94, 5.93], [0.52, 7.69, 4.56], [6.99, 4.98, 3.11], [9.16, 3.85, 5.47], [1.38, 1.02, 1.69], [9.54, 9.96, 8.27], [9.1, 2.47, 3.28], [8.83, 6.14, 4.55], [5.95, 5.64, 9.19], [2.7, 7.83, 1.33], [5.37, 10.22, 5.58], [1.3, 9.88, 10.21], [2.54, 6.3, 3.44], [0.2, 2.23, 7.27], [0.32, 1.45, 4.61], [1.8, 2.19, 9.46]], "Si": [[1.73, 8.42, 5.41], [7.48, 6.17, 8.92], [3.17, 6.9, 7.43], [7.45, 2.92, 0.34]], "Sn": [[3.3, 0.99, 8.91], [6.36, 1.53, 7.16], [9.1, 1.85, 5.36], [5.59, 8.9, 9.14], [2.32, 4.45, 3.95], [2.28, 2.72, 0.72], [4.95, 8.33, 5.5], [5.14, 3.85, 9.24], [5.46, 0.95, 4.27], [7.26, 7.02, 3.7], [4.77, 7.91, 1.82], [5.19, 4.2, 2.41], [9.58, 5.78, 6.39], [10.13, 9.51, 4.04], [0.81, 6.77, 2.62], [2.1, 9.82, 1.38], [4.42, 3.93, 6.2], [9.07, 4.46, 3.44], [7.82, 9.53, 1.71], [10.05, 1.71, 1.63], [3.13, 6.23, 0.04], [10.02, 5.08, 0.24], [9.53, 2.19, 8.81], [1.35, 3.76, 7.92], [5.42, 0.67, 1.18], [8.16, 9.03, 6.93]], "W": [[1.94, 1.18, 5.41], [10.33, 9.21, 9.7]]}}, "density": {"method": "The volume that VASP's r²SCAN+rVV10 gave after the learned potential's quench.", "known_error": "It was 4% from the measured density (root mean square) in 45 oxide glasses and dense films.", "g_per_cm3": 6.29}, "thermal_conductivity": {"method": "Calculated by the harmonic theory of Allen and Feldman, in r²SCAN+rVV10 without spin, by our plane-wave PAW DFT code. That relaxed the cell's atoms again at its volume, to 0.003 eV/Å, and found its force constants by perturbation theory, at 500 eV and Γ. They were interpolated to 4×4×4 wavevectors, with the long-ranged forces of the Born charges. A mode's diffusivity sums its couplings to the others by the heat flux, and we gave that sum's delta function a Gaussian's standard deviation of 1.2 meV, which is four spacings of the lower half of the modes. The modes have Bose–Einstein statistics, and the structure is frozen at every temperature. Anharmonicity, the long free paths of sound waves, any electrons' heat and a film's interfaces are left out.", "known_error": "It usually reads low, and it failed its check on films. For about 55 bulk oxide glasses at room temperature, it gave a median 0.8 of the measured value, and 0.65 to 1.1 for eight in ten. About a quarter of those were measured as diffusivities, which we multiplied by our own heat capacities. For 19 oxide and nitride films the median was 0.8 too, but that range was 0.5 to 1.6, and it predicted the changes between one laboratory's films no better than assuming none. In–Zn and In–Ga–Zn oxides read 0.45 to 0.75, and no oxide of Hf or Zr could be checked. Other temperatures are nearly unchecked, and the cold values can be much lower still, as Si₃N₄'s was at 100 K.", "at_300_k_w_per_m_k": 0.777, "along_x_y_and_z_at_300_k_w_per_m_k": [0.805, 0.781, 0.745], "by_temperature_w_per_m_k": {"100 K": 0.423, "150 K": 0.567, "200 K": 0.664, "250 K": 0.73, "300 K": 0.777, "400 K": 0.834, "500 K": 0.866, "600 K": 0.886}}, "dielectric_response": {"method": "Perturbation theory in r²SCAN+rVV10 by our DFT code, on a shifted 2×2×2 mesh, with the ions' part from the harmonic modes at Γ. One soft mode can dominate that part in a cell.", "known_error": "These weren't themselves checked against measurements. In 356 oxide cells both constants were a median 2% above those of a method in VASP, whose static constant erred by about 25% against measured oxides. That one was 1.6 to 1.8 times too high for five of nine films with much La or Zr, and only 0.4 to 0.6 of the four highest measured constants, those of Nb₂O₅, SrTa₂O₆, LaLuO₃ and a bismuth borate.", "electronic_dielectric_constant": 4.11, "static_dielectric_constant": 13.1, "mean_born_charges_e": {"O": -2.02, "Si": 3.45, "Sn": 4.21, "W": 5.03}}, "run_times": ["r²SCAN+rVV10 relaxation, perturbation theory with a field and Allen–Feldman sums in our DFT code (98 atoms): 619 s on 16 vCPUs (AMD EPYC)."]}